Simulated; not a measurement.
{"formula": "Mn5Co", "space_group": "Cmmm", "property": "orbital make-up of the electronic states", "method": {"name": "r²SCAN, with Löwdin's projections of the states", "program": "our DFT code", "known_error": "In our tests on 61 crystals, our DFT code and VASP agreed within 0.05 eV on a centre and 1 point on a share nine times in ten, but another choice of orbitals often changes a share by 10 to 60% of itself, and typically moves a centre by 0.1 eV, or by 0.3 for an early metal's d and 0.7 for a metal's p."}, "notes": ["Our DFT code projects the states on free atoms' orbitals, made orthogonal by Löwdin's method, and our own script averages over energy, so counts and shares are approximate.", "A shell's centre is the mean energy of the middle 80% of its filled states, over all its element's atoms, and its marks are the means around their 10% and 90% points. Its count includes its share of the bonds, so a formally empty shell has one too.", "Energies are from the Fermi level, and states are counted down to −12 eV. A shell may have gaps between its marks, so its centre is a mean and needn't be a level. Weight in a distant band can pull a mark far out, and the centre too.", "Densities of states are of both spins, and are converged to about 5%, except beside narrow peaks and in dips. Those at the Fermi level are averaged over about 0.1 eV, so beside a steep edge they take in its tail.", "The rest of the states lies in shells that aren't named, such as most elements' outer s, or in no orbital, as between the atoms. Most metals' empty p shells aren't projected on, so their neighbours' counts and shares take in part of that weight.", "The remaining notes are on the crystal's structure and ground state.", "r²SCAN puts the magnetic metals Cr, Fe and Co too low in energy beside many of their compounds, so one that has been made can seem unstable, most of all where that element is among its competing phases.", "r²SCAN can give a metal moments that are too large, or that the real one lacks, and can choose the wrong order.", "r²SCAN's large moments on Mn made several metals' volumes over 5% too large in our tests."], "caution": "The crystal's structure or ground state is in some doubt; see the notes after the results.", "values": {"filled_shells": {"Mn 3d": {"electrons_per_atom": 5.6, "centre_eV": -3.37, "lower_mark_eV": -4.7, "upper_mark_eV": -1.3}, "Co 3d": {"electrons_per_atom": 7.8, "centre_eV": -2.3, "lower_mark_eV": -4.3, "upper_mark_eV": -1.3}}, "states_at_the_fermi_level_per_eV_per_atom": 0.66, "mean_states_per_eV_per_atom_in_ranges_from_the_fermi_level": {"−1.5 to 0 eV": 0.75, "−0.3 to 0 eV": 0.66, "0 to 0.3 eV": 0.75, "0 to 1.5 eV": 1.09}, "shares_at_the_fermi_level_percent": {"Mn 3d": 69, "Co 3d": 7, "the rest": 24}, "states_at_the_fermi_level_per_eV_per_atom_of_its_element": {"Mn 3d": 0.55, "Co 3d": 0.29}}, "structure": {"cell": {"a": 4.245, "b": 9.043, "c": 4.244}, "sites": [["Mn", "2a", 0, 0, 0], ["Mn", "4i", 0, 0.3375, 0], ["Mn", "4j", 0, 0.1666, 0.5], ["Co", "2c", 0.5, 0, 0.5]], "relaxed_in": "r²SCAN", "starting_structure": "a calculated one from the Alexandria database"}, "ground_state": {"method": "r²SCAN", "program": "our DFT code", "energy_above_hull_meV_per_atom": 52, "magnetic_order": "antiferromagnetic"}, "notes_on_the_results": {"notes": ["Within 1.5 eV of the Fermi level the density of states, per eV and atom and averaged over about 0.1 eV, is highest (1.92) at −1.45 eV. It stays above half of that from −1.98 to −1.23 eV, which reaches beyond those 1.5 eV. Within 1.5 eV of the Fermi level it is lowest (0.42) at −0.90 eV.", "The remaining notes are on the crystal's structure and ground state.", "The crystal's relaxation moved far from the starting structure."]}, "run_times": {"this_property": ["Our DFT code, r²SCAN single point with density of states (12 atoms, 324 k-points, 2,048-point k-mesh for the density of states, spin-polarised): 51 s on 16 vCPUs (AMD EPYC)."]}}